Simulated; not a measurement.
{"material": "amorphous Nb₀.₈Ba₀.₂O₂.₂ on monolayer WS₂", "family": "amorphous insulators on monolayer channels", "design": {"channel": "WS2", "host": "Nb", "guest": "Ba", "share": 0.2, "nitrogen": 0}, "what": "one periodic stack of amorphous Nb₀.₈Ba₀.₂O₂.₂ and monolayer WS₂, with two interfaces", "formula": "Ba7Nb28W12H8O81S24", "method": "A stack is periodic, with one perfect trigonal prismatic sheet of 12 formula units between the two faces of a film of the insulator. The film was melted and quenched alone by the learned potential PET-MAD, with every mass set to 25 u, and four hydrogens on each face, which extra anions balance (two H₂O in an oxide). Restraints kept it within 21 Å, the anions apart, and each hydrogen on an anion near its face. That potential, with D3's dispersion, laid the sheet on the film and set the stack's height. Then r²SCAN+rVV10 relaxed its atoms for up to about eight steps at Γ, and r²SCAN at one other k-point lined up the sheet and the film's middle by the potentials at their atoms. The insulator's edges are medians over 6 cells of the glass alone, which PET-MAD quenched and r²SCAN relaxed. They are from PBE0 with 1/ε∞ of exact exchange, in one snapshot of PET-MAD's zero-point and 300 K vibrations. The sheet is cut from the 2H crystal, as r²SCAN+rVV10 relaxes that. Its edges are the free sheet's in HSE06, each moved as spin–orbit coupling moves r²SCAN's. The code is our DFT code, but for the crystal, the spin–orbit shifts and the glass's ε∞, which are VASP's.", "check_against_measurements": {"summary": "This method failed its check, against 20 barriers for holes by photoemission on MoS₂ and WS₂ of one or more layers. A change of insulator was 1.31 eV off (root mean square), where 0.5 was allowed and predicting no change gives 1.28. The values were 1.0 eV off, and the worst, one each of TiO₂ and ZnO, 2.5 eV. Three changes of channel on silica were 0.95 eV off, against 0.57. Six conduction edges by internal photoemission were from 0.4 eV too low to 1.4 eV too high. These figures are from before hydrogen was tethered to the anions in the melt. The channel's gap, which the barrier for electrons subtracts, is unchecked, as are the density, the permittivity and the bonds.", "properties": {}}, "caveats": ["The barriers rest on the dipoles of the film's faces, which the potential and the assumed amount of hydrogen set, and the standard errors leave that out. The potential feels no long-range field, and nothing keeps a film unpolarised. So a stack's barriers are for the film's middle, between faces whose own can differ by 2 eV. An insulator that is grown on a sheet may meet it quite differently, and its screening of the sheet's gap isn't included.", "A stack has a gap if r²SCAN gives it over 0.3 eV at its one k-point. The others are averaged in, and the mean is unsound if they are the majority.", "By our own rule, a cell is partly crystallised if its cations' strongest Bragg peak is over half a perfect crystal's. Glassy ones have 0.15 to 0.4 of it, and some lie between.", "The hybrid's gaps of these glasses can miss those of real films by about 2 eV either way. Silica's is 9.9 eV against a measured 8.9 (Afanas'ev and Stesmans, 2000).", "The quick quench leaves defects in some films, such as molecules of water, or silicon with under four anions."], "this_stack": {"electron_barrier_ev": 0.789, "hole_barrier_ev": 2.561, "r2scan_gap_at_one_k_point_ev": 2.039}, "mean_of_all_stacks": {"electron_barrier_ev": 0.543, "hole_barrier_ev": 2.809, "percent_with_a_gap": 100.0}, "partly_crystallised": false, "strongest_bragg_peak_of_the_cations": 0.31, "closest_pair_across_without_hydrogen": {"atoms": "S–O", "angstrom": 2.97}, "hydrogens_on_no_anion": 0, "oxygens_with_two_or_more_hydrogens": 3, "quench_ps": 15.3, "structure_from_learned_potential": {"lattice_angstrom": [[10.97, 0.0, 0.0], [-5.485, 9.5, 0.0], [0.0, 0.0, 24.971]], "sites_fractional": [["W", 0.1702, 0.6503, 0.0721], ["S", 0.8375, 0.3165, 0.0094], ["S", 0.8363, 0.3162, 0.1339], ["W", 0.335, 0.982, 0.0709], ["S", 0.0034, 0.6487, 0.01], ["S", 0.0033, 0.65, 0.1348], ["W", 0.17, 0.1494, 0.0725], ["S", 0.8366, 0.8161, 0.0098], ["S", 0.8367, 0.8166, 0.1345], ["W", 0.3375, 0.4831, 0.0723], ["S", 0.0038, 0.1485, 0.0103], ["S", 0.0028, 0.1488, 0.1351], ["W", 0.5022, 0.8159, 0.0714], ["S", 0.1694, 0.482, 0.01], ["S", 0.1699, 0.4829, 0.1348], ["W", 0.5033, 0.3176, 0.0715], ["S", 0.1682, 0.9829, 0.0091], ["S", 0.1702, 0.983, 0.1346], ["W", 0.6694, 0.6489, 0.0721], ["S", 0.3355, 0.316, 0.0093], ["S", 0.337, 0.3165, 0.1347], ["W", 0.8368, 0.983, 0.0721], ["S", 0.5032, 0.6494, 0.0092], ["S", 0.5036, 0.6511, 0.1345], ["W", 0.6697, 0.1494, 0.0711], ["S", 0.336, 0.8155, 0.0085], ["S", 0.3363, 0.8178, 0.1335], ["W", 0.8364, 0.4829, 0.0721], ["S", 0.5034, 0.1502, 0.0086], ["S", 0.5012, 0.1492, 0.1326], ["W", 0.0037, 0.8162, 0.0722], ["S", 0.671, 0.4836, 0.0092], ["S", 0.6701, 0.4827, 0.1347], ["W", 0.003, 0.3149, 0.0723], ["S", 0.6705, 0.9829, 0.009], ["S", 0.6688, 0.9823, 0.1338], ["O", 0.4095, 0.87, 0.7541], ["Ba", 0.0058, 0.4285, 0.6196], ["O", 0.5292, 0.7611, 0.5678], ["O", 0.1093, 0.9571, 0.3527], ["O", 0.9154, 0.257, 0.2599], ["Nb", 0.5564, 0.0004, 0.809], ["O", 0.823, 0.4098, 0.7168], ["Nb", 0.9657, 0.5228, 0.7628], ["O", 0.466, 0.7573, 0.4504], ["O", 0.3174, 0.1708, 0.4603], ["Nb", 0.2594, 0.0721, 0.306], ["O", 0.0353, 0.6692, 0.5354], ["O", 0.8276, 0.828, 0.8337], ["Nb", 0.8786, 0.7202, 0.552], ["Nb", 0.5247, 0.9527, 0.2854], ["Ba", 0.1305, 0.5215, 0.2737], ["O", 0.6998, 0.7915, 0.4018], ["Nb", 0.1232, 0.0633, 0.7372], ["O", 0.1087, 0.6969, 0.7161], ["Nb", 0.7627, 0.8465, 0.3249], ["Nb", 0.8077, 0.9493, 0.786], ["O", 0.2591, 0.413, 0.6704], ["Nb", 0.5143, 0.1198, 0.5876], ["Nb", 0.8325, 0.178, 0.5145], ["O", 0.5121, 0.5311, 0.3855], ["Ba", 0.4524, 0.0234, 0.427], ["O", 0.0817, 0.929, 0.5491], ["O", 0.8915, 0.0324, 0.3577], ["O", 0.7487, 0.5327, 0.5437], ["O", 0.8369, 0.1888, 0.6783], ["O", 0.7181, 0.9746, 0.284], ["Nb", 0.4041, 0.6069, 0.6145], ["O", 0.2494, 0.5601, 0.5783], ["O", 0.7671, 0.089, 0.8236], ["O", 0.4137, 0.5781, 0.7652], ["O", 0.0702, 0.6952, 0.367], ["O", 0.6664, 0.1001, 0.5658], ["O", 0.9939, 0.1175, 0.794], ["O", 0.8373, 0.511, 0.4338], ["Nb", 0.2717, 0.8436, 0.6922], ["O", 0.003, 0.3539, 0.3594], ["Nb", 0.8664, 0.1818, 0.3274], ["O", 0.8803, 0.6422, 0.7737], ["O", 0.2258, 0.8262, 0.6193], ["O", 0.116, 0.1253, 0.667], ["O", 0.1185, 0.9532, 0.8065], ["Nb", 0.2405, 0.421, 0.7487], ["O", 0.1626, 0.3835, 0.8208], ["O", 0.5899, 0.831, 0.8067], ["O", 0.4838, 0.4411, 0.257], ["O", 0.5706, 0.4214, 0.7729], ["O", 0.5705, 0.7102, 0.3104], ["O", 0.2554, 0.2534, 0.7558], ["O", 0.1091, 0.5447, 0.4515], ["Ba", 0.8391, 0.9644, 0.6338], ["O", 0.6967, 0.168, 0.3426], ["Nb", 0.2767, 0.2657, 0.6178], ["O", 0.5787, 0.6957, 0.6754], ["O", 0.6556, 0.2912, 0.6371], ["O", 0.4185, 0.8114, 0.2436], ["O", 0.4281, 0.0565, 0.291], ["O", 0.1942, 0.2385, 0.5573], ["O", 0.6168, 0.632, 0.4829], ["O", 0.9017, 0.745, 0.4592], ["O", 0.2313, 0.1777, 0.2607], ["Nb", 0.9782, 0.7818, 0.8274], ["O", 0.7375, 0.9897, 0.481], ["Nb", 0.0014, 0.7627, 0.3034], ["Nb", 0.0393, 0.6651, 0.4391], ["O", 0.9727, 0.2463, 0.9076], ["Nb", 0.6784, 0.1894, 0.6926], ["O", 0.4753, 0.0077, 0.8663], ["Nb", 0.5087, 0.7612, 0.7297], ["Nb", 0.3707, 0.3189, 0.4177], ["O", 0.2794, 0.5608, 0.3643], ["O", 0.4479, 0.4614, 0.6044], ["Nb", 0.1946, 0.855, 0.5443], ["O", 0.551, 0.2645, 0.5364], ["O", 0.3962, 0.9742, 0.537], ["Nb", 0.6191, 0.7975, 0.5001], ["O", 0.8644, 0.3683, 0.5301], ["Nb", 0.7083, 0.3678, 0.4922], ["O", 0.7984, 0.8362, 0.5406], ["O", 0.8846, 0.836, 0.2746], ["O", 0.6957, 0.2094, 0.4603], ["O", 0.2429, 0.9931, 0.7142], ["O", 0.189, 0.2665, 0.3841], ["Nb", 0.9697, 0.2612, 0.8394], ["Ba", 0.6637, 0.375, 0.3068], ["O", 0.5879, 0.3994, 0.4374], ["O", 0.5988, 0.161, 0.7645], ["Ba", 0.6817, 0.5274, 0.673], ["O", 0.0929, 0.4609, 0.7335], ["Nb", 0.7145, 0.6098, 0.4213], ["O", 0.9688, 0.7499, 0.9025], ["O", 0.7959, 0.6632, 0.3507], ["O", 0.1937, 0.8436, 0.4637], ["O", 0.6896, 0.9394, 0.7233], ["O", 0.9095, 0.3944, 0.8208], ["O", 0.8863, 0.7333, 0.624], ["O", 0.1617, 0.8741, 0.2651], ["O", 0.6558, 0.1545, 0.2343], ["O", 0.399, 0.2228, 0.3557], ["Nb", 0.4654, 0.6815, 0.3795], ["O", 0.936, 0.1803, 0.5701], ["Nb", 0.1386, 0.3942, 0.4225], ["O", 0.9925, 0.2482, 0.4621], ["O", 0.3043, 0.4346, 0.4586], ["O", 0.9211, 0.9195, 0.7316], ["O", 0.4759, 0.863, 0.3538], ["O", 0.0912, 0.6749, 0.8265], ["O", 0.366, 0.1582, 0.6179], ["O", 0.9371, 0.5896, 0.2725], ["O", 0.3591, 0.7123, 0.675], ["Ba", 0.0316, 0.0231, 0.4488], ["O", 0.5108, 0.028, 0.6602], ["H", 0.3869, 0.3623, 0.2595], ["H", 0.491, 0.5236, 0.2746], ["H", 0.6211, 0.1543, 0.1985], ["H", 0.7601, 0.1887, 0.2333], ["H", 0.5369, 0.3261, 0.7849], ["H", 0.1061, 0.6412, 0.8601], ["H", 0.5235, 0.4583, 0.7942], ["H", 0.9135, 0.771, 0.927]]}, "structure_after_r2scan": {"lattice_angstrom": [[10.97, 0.0, 0.0], [-5.485, 9.5, 0.0], [0.0, 0.0, 24.971]], "sites_fractional": [["W", 0.1163, 0.5901, 0.0711], ["S", 0.7836, 0.2565, 0.0077], ["S", 0.7829, 0.2566, 0.1331], ["W", 0.2813, 0.9223, 0.0706], ["S", 0.9498, 0.5896, 0.0083], ["S", 0.9495, 0.5895, 0.134], ["W", 0.1161, 0.0902, 0.0714], ["S", 0.7832, 0.7568, 0.0085], ["S", 0.7831, 0.7565, 0.1342], ["W", 0.2836, 0.4239, 0.0713], ["S", 0.9493, 0.0891, 0.0086], ["S", 0.9494, 0.0899, 0.1345], ["W", 0.4493, 0.7567, 0.0708], ["S", 0.1169, 0.4238, 0.0088], ["S", 0.1162, 0.423, 0.1341], ["W", 0.4492, 0.2575, 0.0707], ["S", 0.1158, 0.924, 0.0082], ["S", 0.116, 0.9234, 0.1341], ["W", 0.6162, 0.59, 0.0713], ["S", 0.2822, 0.2571, 0.008], ["S", 0.2832, 0.2573, 0.1339], ["W", 0.783, 0.9235, 0.0714], ["S", 0.4499, 0.59, 0.0082], ["S", 0.45, 0.5913, 0.1341], ["W", 0.6161, 0.0898, 0.0704], ["S", 0.2822, 0.7561, 0.0077], ["S", 0.2824, 0.7569, 0.1337], ["W", 0.7829, 0.4231, 0.0708], ["S", 0.4488, 0.09, 0.0079], ["S", 0.4472, 0.0894, 0.1325], ["W", 0.9501, 0.7568, 0.0712], ["S", 0.6163, 0.4238, 0.0081], ["S", 0.6165, 0.423, 0.134], ["W", 0.9496, 0.256, 0.071], ["S", 0.6166, 0.9232, 0.0079], ["S", 0.6156, 0.9231, 0.1337], ["O", 0.4341, 0.8977, 0.7556], ["Ba", 0.0436, 0.438, 0.6193], ["O", 0.574, 0.7906, 0.572], ["O", 0.1118, 0.9772, 0.3513], ["O", 0.8876, 0.277, 0.2597], ["Nb", 0.5812, 0.0266, 0.8107], ["O", 0.8459, 0.4263, 0.7188], ["Nb", 0.9926, 0.5438, 0.763], ["O", 0.4728, 0.7592, 0.4614], ["O", 0.3346, 0.2025, 0.4628], ["Nb", 0.2723, 0.0754, 0.3072], ["O", 0.058, 0.689, 0.5338], ["O", 0.8458, 0.8493, 0.8312], ["Nb", 0.9048, 0.7467, 0.548], ["Nb", 0.5044, 0.911, 0.2958], ["Ba", 0.1294, 0.5466, 0.2708], ["O", 0.7017, 0.8029, 0.4097], ["Nb", 0.1451, 0.0892, 0.7381], ["O", 0.1417, 0.717, 0.7174], ["Nb", 0.7679, 0.8657, 0.3324], ["Nb", 0.8309, 0.9765, 0.7851], ["O", 0.2931, 0.4439, 0.6731], ["Nb", 0.5365, 0.1403, 0.5881], ["Nb", 0.852, 0.1995, 0.5128], ["O", 0.5422, 0.5437, 0.3792], ["Ba", 0.4785, 0.056, 0.4264], ["O", 0.1114, 0.9525, 0.5459], ["O", 0.8885, 0.0505, 0.3612], ["O", 0.7762, 0.5555, 0.5473], ["O", 0.8628, 0.2105, 0.6759], ["O", 0.7136, 0.9929, 0.2909], ["Nb", 0.4417, 0.6382, 0.6173], ["O", 0.2901, 0.5983, 0.5804], ["O", 0.7938, 0.1153, 0.8241], ["O", 0.4327, 0.605, 0.7688], ["O", 0.0776, 0.7141, 0.363], ["O", 0.6885, 0.1203, 0.5673], ["O", 0.02, 0.1447, 0.7926], ["O", 0.8526, 0.5311, 0.4352], ["Nb", 0.2982, 0.8704, 0.6915], ["O", 0.0162, 0.3638, 0.3549], ["Nb", 0.8512, 0.1949, 0.325], ["O", 0.9061, 0.6663, 0.7689], ["O", 0.2483, 0.8502, 0.6194], ["O", 0.1412, 0.1568, 0.6692], ["O", 0.1334, 0.9726, 0.8065], ["Nb", 0.2652, 0.4443, 0.7515], ["O", 0.1903, 0.4075, 0.8239], ["O", 0.6141, 0.8571, 0.8083], ["O", 0.4884, 0.4655, 0.2552], ["O", 0.5844, 0.4115, 0.7633], ["O", 0.5721, 0.741, 0.3167], ["O", 0.2843, 0.2787, 0.7575], ["O", 0.123, 0.5614, 0.4454], ["Ba", 0.8478, 0.9783, 0.6321], ["O", 0.702, 0.2048, 0.3492], ["Nb", 0.3078, 0.2954, 0.6211], ["O", 0.6082, 0.7208, 0.6809], ["O", 0.6788, 0.31, 0.6382], ["O", 0.3866, 0.7786, 0.2524], ["O", 0.4142, 0.0185, 0.3115], ["O", 0.2219, 0.2851, 0.5628], ["O", 0.6436, 0.6475, 0.4866], ["O", 0.9275, 0.7669, 0.458], ["O", 0.2799, 0.1944, 0.2581], ["Nb", 0.9924, 0.7993, 0.8252], ["O", 0.7427, 0.0121, 0.4785], ["Nb", 0.9995, 0.786, 0.3014], ["Nb", 0.0601, 0.6893, 0.4356], ["O", 0.9977, 0.259, 0.909], ["Nb", 0.7039, 0.2088, 0.6928], ["O", 0.5013, 0.0346, 0.8682], ["Nb", 0.5315, 0.7867, 0.7329], ["Nb", 0.3922, 0.3387, 0.4145], ["O", 0.2877, 0.5705, 0.3564], ["O", 0.4815, 0.4889, 0.6076], ["Nb", 0.2187, 0.8727, 0.5426], ["O", 0.5719, 0.2848, 0.5371], ["O", 0.4189, 0.9963, 0.5365], ["Nb", 0.644, 0.8214, 0.4994], ["O", 0.8872, 0.3871, 0.5338], ["Nb", 0.7334, 0.3934, 0.4954], ["O", 0.833, 0.8702, 0.5332], ["O", 0.8823, 0.8612, 0.276], ["O", 0.7236, 0.2395, 0.4607], ["O", 0.2596, 0.0129, 0.7145], ["O", 0.2009, 0.2765, 0.386], ["Nb", 0.9972, 0.2844, 0.8414], ["Ba", 0.6718, 0.3984, 0.2989], ["O", 0.6031, 0.416, 0.4412], ["O", 0.6279, 0.1872, 0.7657], ["Ba", 0.718, 0.5543, 0.6709], ["O", 0.1114, 0.4719, 0.7337], ["Nb", 0.7278, 0.6241, 0.4237], ["O", 0.9712, 0.7504, 0.8994], ["O", 0.8169, 0.7032, 0.3542], ["O", 0.2181, 0.8625, 0.4614], ["O", 0.7088, 0.9715, 0.7247], ["O", 0.9409, 0.4213, 0.8226], ["O", 0.9103, 0.7694, 0.6198], ["O", 0.1633, 0.8928, 0.2629], ["O", 0.6011, 0.1088, 0.2374], ["O", 0.4166, 0.2365, 0.3567], ["Nb", 0.4601, 0.6714, 0.3908], ["O", 0.9541, 0.1845, 0.5653], ["Nb", 0.1463, 0.409, 0.4133], ["O", 0.0133, 0.2738, 0.4605], ["O", 0.3433, 0.4889, 0.4425], ["O", 0.9408, 0.9478, 0.7298], ["O", 0.4644, 0.8507, 0.3693], ["O", 0.1105, 0.6968, 0.8261], ["O", 0.3872, 0.1786, 0.6178], ["O", 0.9294, 0.6117, 0.2712], ["O", 0.3911, 0.7431, 0.6759], ["Ba", 0.0496, 0.0458, 0.4495], ["O", 0.5301, 0.0479, 0.6611], ["H", 0.3967, 0.3773, 0.2554], ["H", 0.4815, 0.5397, 0.2737], ["H", 0.55, 0.0962, 0.2039], ["H", 0.7011, 0.1485, 0.2288], ["H", 0.602, 0.3351, 0.7726], ["H", 0.1213, 0.666, 0.861], ["H", 0.4888, 0.3779, 0.7763], ["H", 0.9129, 0.7692, 0.923]]}, "definitions": "The barrier for holes is the channel's valence edge less the insulator's, and that for electrons is the insulator's conduction edge less the channel's. By our own rule, the glass's valence edge passes over one filled level for every 20 anions, which in oxides usually puts it 0.2 to 0.7 eV under the highest, and with nitrogen can put it further. Its conduction edge passes over up to as many empty levels that are spread over fewer than ten atoms.", "run_times": ["r²SCAN and HSE06 on the channel in our DFT code, 2 runs (3 to 12 atoms): 22 to 28 s each on 16 vCPUs (AMD EPYC, Intel Xeon).", "melt, quench and vibrations of the glass with PET-MAD, 6 runs (96 atoms): 2,030 to 2,293 s each on 4 vCPUs (AMD EPYC).", "r²SCAN relaxation of the glass in our DFT code, 6 runs (96 atoms): 212 to 888 s each on 16 vCPUs (AMD EPYC, Intel Xeon).", "levels of the glass in our DFT code, once with HSE06 and twice with dielectric-dependent PBE0, 6 runs (96 atoms): 299 to 425 s each on 16 vCPUs (AMD EPYC).", "melt and quench of the film with PET-MAD, 16 runs (124 atoms): 1,020 to 2,087 s each on 4 vCPUs (AMD EPYC, Intel Xeon).", "relaxation of the sheet on the film with PET-MAD and D3, 16 runs (160 atoms): 394 to 878 s each on 4 vCPUs (AMD EPYC).", "r²SCAN+rVV10 relaxation of the stack in our DFT code, 16 runs (160 atoms): 66 to 257 s each on 16 vCPUs (AMD EPYC, Intel Xeon)."]}